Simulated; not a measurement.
{"step": "Ni(Me-amd)* → Ni* + Me-amd*", "covered_by": "Al(CH3)*, 5 in the cell, or 5.3 a nm²", "abbreviations": {"Me-amd": "N,N'-dimethylacetamidinate, C4H9N2"}, "face": "NiAl(110)", "about": "Part of a network of reactions for the thermal atomic layer deposition of NiAl on itself. The slab was cut from the crystal at rev-vdW-DF2's lattice (a = 2.881 Å), and is 6.2 Å thick, with its lowest 50% of atoms held and Al and Ni outermost. In rev-vdW-DF2 it had the lowest surface energy of 8 endings of 5 low-index faces that aren't polar, each in its smallest cell, at chemical potentials midway between those of the film's equilibria with its two neighbouring solids. In rev-vdW-DF2's tests of this slab with Cl, CO and an adatom, a finer k-mesh than the energies' moved an energy of adsorption by up to 0.02 eV (1.2%), a wider cell (where the site was the same) by 0.01 eV (1.1%), and more held layers by 0.04 eV (2.9%), where the percentages are of those energies' mean size.", "method": "Plane-wave PAW DFT in our DFT code. rev-vdW-DF2 made the structures and vibrations, from starts that learned potentials proposed, and r²SCAN+rVV10, optB88-vdW and RPBE are single points on those structures. optB88-vdW is close kin to rev-vdW-DF2, so their agreement shows little. RPBE has no dispersion, so it binds large fragments too weakly, to the slab and to each other. A star marks what is adsorbed. Energies are electronic, with no zero-point energy unless they say so. PET-MAD ran with D3 dispersion. The slab is Al32Ni32, with its lowest 32 atoms held, in a cell of 0.94 nm² by 25 Å, with a dipole correction. Its k-mesh is 2×2 shifted for structures and 3×3 for energies, which are extrapolated from a Gaussian smearing of 0.2 eV. Each energy had a search for lower electronic states. rev-vdW-DF2's also tested for a magnet, and the other methods have spin only where it found one. In a bond or a structure the slab's atoms are marked (s) and the layer's (l), and z is from the slab's highest atom under the layer alone. Atoms count as bonded within 1.22 times the sum of their covalent radii plus 0.1 Å, and hollows of different stacking aren't told apart. Wavenumbers are with the slab held still, so by the reduced mass the stretch of a bond to one of its atoms is too low, by up to about half where that atom is much the lighter. The layer is held still too, so the stretch of a heavy atom's bond to one of its light atoms can be several times too low. The layer's copies are spectators, and whatever the equation names is added to them. Every structure has that same count, which stay whole on the slab but are arranged anew, and its energy is taken against the layer alone, as its own search arranged it, which needn't be the lowest way. What is added can squeeze the spectators into the rest of a small cell, which can cost more than on a wide face at this coverage. Only a metal atom that is added, bare or in a complex, may bond to spectators, and not if one of its ligands is their like. Any other bond to one counts as another species, and so as another step. Whether such a layer would form, or last at a process's temperature, isn't tested here. Each reactant and product is at its lowest found, in a cell of its own with the whole layer.", "the_layer_alone_in_rev-vdW-DF2": {"copies_by_their_bonds": {"Al to 2 Al and 2 Ni": 5}, "contacts_of_bonding_length_between_copies": {"Al–Al": 2}}, "search": "The learned potential PET-MAD began 32 scans, tried tops in 64 further arrangements of the spectators, and refined the lowest. DFT tried 3 of its lowest paths, and a lower one may exist. Moves between sites, of the spectators too, are taken to be faster than the step.", "known_errors": ["Against 15 barriers of small molecules on Ru, Rh, Ir and NiAl, derived from measurements (three are those of functionals that match molecular beams, one of them RPBE), the mean absolute error was 0.41 eV (46% of the mean size) in rev-vdW-DF2, 0.50 (55%) in r²SCAN+rVV10, 0.35 (39%) in optB88-vdW and 0.16 (18%) in RPBE. On average rev-vdW-DF2 put the 7 from the gas 0.56 eV (77%) too low, the 5 splittings on the surface 0.29 eV (31%) too low and the 3 recombinations 0.28 eV (22%) too high. In rev-vdW-DF2, 29 differences between them of over 0.2 eV (0.87 on average) were 58% off, and 86% had the right sign. So rev-vdW-DF2 missed our pass mark (0.2 eV and 25%, with differences under 50% off and 85% right in sign). RPBE met it. Trends between faces are barely tested. No measured case had a halogen, a precursor or a large ligand, or was on Mo or a silicide.", "In all 26 whole reactions that were checked against tabulated enthalpies (of metal halides, carbonyls and RuO₄), all four methods put the way from the gaseous precursor to the film too far uphill, by a mean 1.6 to 1.9 eV a molecule (47% to 57% of the mean size). Their spread doesn't show this error, and how it's shared among the steps is unknown.", "That check is of clean faces. Among spectators only two values were checked, water's binding among O on Ru and CO's barrier to burning among O on Rh (with 0.44 of a layer, against the measured 0.5), and the mean absolute error was 0.18 eV (20% of the mean size) in rev-vdW-DF2, 0.33 (37%) in r²SCAN+rVV10, 0.18 (21%) in optB88-vdW and 0.27 (30%) in RPBE. These are too few for a pass.", "A lower arrangement may exist. A fragment that is no step's reactant has seldom had such a start.", "Of 161 random states and tops on covered faces, a search twice as long from another seed found one lower by over 0.1 eV for 29 (18%), by 1.12 eV at most, and only a higher one for 25. It found one for 1 of the 2 that had none.", "In 14 random cases with no spin in the narrower cells, VASP's r²SCAN+rVV10 gave the saddles' heights over their two ends within 0.008 eV of this program's on average (1.0% of their mean size), and 0.04 eV at worst."], "outcome": "The top is a saddle that was converged on DFT's forces, with a negative curvature along its mode. DFT relaxations from its two sides gave the structures before and after it. Those could stop at 0.05 eV/Å, so either may be a shelf and no true minimum.", "top_above_the_reactants_eV": {"covered": {"rev-vdW-DF2": 0.46, "r²SCAN+rVV10": 0.52, "optB88-vdW": 0.43, "RPBE": 0.38, "range": "0.14 eV, 31% of their mean size (0.09 eV without RPBE)"}, "clean": {"rev-vdW-DF2": 0.43, "r²SCAN+rVV10": 0.49, "optB88-vdW": 0.44, "RPBE": 0.78}}, "top_above_the_products_eV": {"covered": {"rev-vdW-DF2": 1.04, "r²SCAN+rVV10": 1.1, "optB88-vdW": 1.02, "RPBE": 1.04, "range": "0.08 eV, 8% of their mean size (0.08 eV without RPBE)"}, "clean": {"rev-vdW-DF2": 0.2, "r²SCAN+rVV10": 0.16, "optB88-vdW": 0.23, "RPBE": 0.4}}, "reaction_energy_eV": {"covered": {"rev-vdW-DF2": -0.57, "r²SCAN+rVV10": -0.57, "optB88-vdW": -0.6, "RPBE": -0.66, "range": "0.09 eV, 15% of their mean size (0.03 eV without RPBE)", "signs": "agree"}, "clean": {"rev-vdW-DF2": 0.23, "r²SCAN+rVV10": 0.32, "optB88-vdW": 0.21, "RPBE": 0.38}}, "rise_of_the_top_from_the_clean_face_eV": {"rev-vdW-DF2": 0.36, "r²SCAN+rVV10": 0.27, "optB88-vdW": 0.36, "RPBE": 1.32, "range": "1.05 eV, 182% of their mean size (0.09 eV without RPBE)", "signs": "agree"}, "rates": {"about": "By transition-state theory, at kT/h over the highest in free energy of the top and the two sides, with no tunnelling, diffusion or count of equivalent paths. Where two fragments meet, a constant is per site, and is to be multiplied by both coverages. The adsorbate's atoms vibrate harmonically on a rigid slab, with imaginary modes and those under 50 cm⁻¹ raised to that, which understates the entropy of what is loosely bound. They leave out the layer's own vibrations and the entropy of its arrangements.", "°C": [200, 300, 400], "forward": {"rev-vdW-DF2_zero_point_change_to_the_top_eV": 0.01, "rev-vdW-DF2_prefactor_over_the_top_at_300_°C_per_s": "2.8e+12", "log10_rate_constant_per_s": {"rev-vdW-DF2": [7.3, 8.2, 8.9], "r²SCAN+rVV10": [6.7, 7.7, 8.4], "optB88-vdW": [7.7, 8.6, 9.2], "RPBE": [8.2, 9.0, 9.5], "range": [1.5, 1.3, 1.1], "range_without_RPBE": [1.0, 0.9, 0.8]}}, "backward": {"rev-vdW-DF2_zero_point_change_to_the_top_eV": -0.03, "rev-vdW-DF2_prefactor_over_the_top_at_300_°C_per_s": "6.2e+12", "log10_rate_constant_per_s": {"rev-vdW-DF2": [2.0, 3.9, 5.2], "r²SCAN+rVV10": [1.4, 3.4, 4.8], "optB88-vdW": [2.2, 4.1, 5.4], "RPBE": [2.0, 3.9, 5.3], "range": [0.8, 0.7, 0.6], "range_without_RPBE": [0.8, 0.7, 0.6]}}}, "in_rev-vdW-DF2": {"apart": {"Ni(Me-amd)*": "Ni to 2 Al and 2 Ni; N to 1 Al and 1 Ni; Ni to a spectator's Al (×3)", "Ni*": "Ni to 2 Al and 2 Ni; Ni to a spectator's Al (×4)", "Me-amd*": "N to 1 Ni; N to 1 Al"}, "along_the_path": {"before": {"eV_against_the_top_on_the_structures_mesh": -0.25, "parting_Ni1–N12_Å": 1.96, "bonded": "Ni to 2 Al and 1 Ni; N to 1 Al; Ni to a spectator's Al (×3)"}, "top": {"eV_against_the_top_on_the_structures_mesh": 0.0, "parting_Ni1–N12_Å": 2.12, "bonded": "Ni to 2 Al and 1 Ni; N to 1 Al; Ni to a spectator's Al (×3)"}, "after": {"eV_against_the_top_on_the_structures_mesh": -0.47, "parting_Ni1–N12_Å": 3.73, "bonded": "Ni to 2 Al and 2 Ni; N to 1 Al; N to 1 Ni; Ni to a spectator's Al (×3)"}}, "at_the_top": {"bonds_to_the_slab_Å": {"Ni1–Al(s)": [2.25, 2.54], "Ni1–Ni(s)": [2.54], "N6–Al(s)": [1.99]}, "own_bonds_Å": {"C2–N6": 1.46, "N6–C7": 1.32, "C7–C8": 1.52, "Ni1–N12": 2.12, "C7–N12": 1.37, "N12–C13": 1.46}, "bader_charge_e": -1.93, "bader_charges_e": {"Ni1": -1.18, "C2": 0.3, "N6": -1.36, "C7": 0.99, "C8": 0.01, "N12": -1.07, "C13": 0.31}, "work_function_eV": {"the_layer_alone": 4.17, "with_it": 3.76}, "wavenumbers_cm-1": "48 94 116 142 159 176 193 207 212 225 239 270 325 352 404 506 524 569 602 806 974 993 1024 1076 1091 1107 1119 1154 1305 1345 1378 1390 1405 1420 1425 1439 1455 1472 1507 2904 2936 2960 2962 2979 3028 3040 3055 3066", "to_the_nearest_spectators_Å": ["Ni1–Al(l) 2.46", "Ni1–Al(l) 2.57", "Ni1–Al(l) 2.64", "H15–H(l) 2.23", "H14–Al(l) 2.36"], "structure_Å": "Ni1 0.00 0.00 1.55; C2 3.00 -3.69 3.06; H3 2.52 -4.53 3.57; H4 3.44 -3.03 3.82; H5 3.81 -4.08 2.43; N6 2.04 -2.99 2.21; C7 0.95 -2.56 2.82; C8 0.82 -2.73 4.32; H9 0.40 -3.72 4.56; H10 0.15 -1.97 4.75; H11 1.79 -2.65 4.82; N12 -0.11 -2.04 2.13; C13 -1.36 -2.25 2.86; H14 -2.18 -2.04 2.16; H15 -1.48 -3.30 3.19; H16 -1.48 -1.58 3.72; Al(s) -1.02 -0.67 -0.35; Al(s) 0.78 1.65 -0.22; Ni(s) 1.58 -0.67 -0.32; Al(s) 2.37 -2.99 0.25; Al(l) 2.39 0.54 1.73; Al(l) -0.48 2.50 1.84; Al(l) -2.57 0.52 1.79; H(l) -1.43 -5.42 3.87; Al(l) -4.48 -1.87 1.69"}}, "doubts": ["Some of these results are doubtful; see the notes after them."], "notes_on_the_results": {"doubts": ["In rev-vdW-DF2 1 of 4 starts of Ni(Me-amd)* didn't stay as they were. The lowest of those bonded to a spectator, or changed or pushed off one, 0.46 eV below the given state, which may be short-lived.", "In rev-vdW-DF2 1 of 3 starts of Me-amd* didn't stay as they were. The lowest of those bonded to a spectator, or changed or pushed off one, 0.07 eV below the given state, which may be short-lived.", "On a rigid slab the saddle has no imaginary mode, so its lowest one is left out of the rates."]}, "run_times": ["a search for a fragment's layers with the learned potential PET-MAD (119 atoms): 1,716 s on 16 vCPUs (AMD EPYC).", "anneals by molecular dynamics, and relaxations with a learned potential, and not DFT (89 atoms): 105 s on one shared H100.", "relaxations with a learned potential, and not DFT (89 atoms): 1 s on one shared H100.", "rev-vdW-DF2 relaxation of a slab in our DFT code, 5 runs (89 atoms): 100 to 135 s each on 16 vCPUs (AMD EPYC, Intel Xeon).", "rev-vdW-DF2 single point on a slab in our DFT code, with a search for lower electronic states, 3 runs (89 to 105 atoms): 42 to 641 s each on 16 vCPUs (AMD EPYC, Intel Xeon).", "a search for a fragment's poses with the learned potential PET-MAD (80 atoms): 884 s on 16 vCPUs (AMD EPYC).", "a search for a step's saddles with the learned potential PET-MAD, 2 runs (80 to 105 atoms): 1,853 to 1,908 s each on 16 vCPUs (AMD EPYC).", "a search for a fragment's poses among spectators with the learned potential PET-MAD (105 atoms): 818 s on 16 vCPUs (Intel Xeon).", "rev-vdW-DF2 search for a saddle and its ends in our DFT code, with the learned potential PET-MAD choosing the steps (105 atoms): 1,727 s on 16 vCPUs (Intel Xeon).", "r²SCAN+rVV10 single point on a slab in our DFT code, with a search for lower electronic states, 2 runs (89 to 105 atoms): 118 to 131 s each on 16 vCPUs (AMD EPYC).", "optB88-vdW single point on a slab in our DFT code, with a search for lower electronic states, 2 runs (89 to 105 atoms): 50 to 55 s each on 16 vCPUs (AMD EPYC, Intel Xeon).", "RPBE single point on a slab in our DFT code, with a search for lower electronic states, 2 runs (89 to 105 atoms): 21 to 56 s each on 16 vCPUs (AMD EPYC, Intel Xeon).", "rev-vdW-DF2 force constants of an adsorbate by finite differences in our DFT code, 3 runs (105 atoms): 308 to 462 s each on 16 vCPUs (AMD EPYC, Intel Xeon)."]}